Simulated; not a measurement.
{"formula": "BaB2Se4", "space_group": "Cccm", "property": "point defect", "of": {"defect": "La on Ba's site"}, "method": {"name": "r²SCAN+rVV10 supercell at one k-point, searched from several starting structures in PBEsol, corrected for its size, and set against HSE06's band edges", "program": "VASP 6.6.1, with our DFT code for the band edges and the permittivity, and pydefect 0.10.1 for the correction"}, "notes": ["Charges from +1 to −1 were calculated, in a supercell of 56 atoms whose images lie 11.1 Å apart. There, at one mean-value k-point, away from Γ, VASP relaxed eleven defect structures with PBEsol, and then, with r²SCAN+rVV10, the best at each charge that the defect held. A relaxation stops, often at its first step in the second functional, once it is predicted to gain under 4 meV more in the first or 8 meV in the second, and that gain is counted. One that runs out of steps may have up to 50 meV left. The size correction (after Kumagai and Oba) uses a static permittivity of 7.5 to 9.9 by axis.", "The remaining notes are on the crystal's structure and ground state.", "The crystal lies 16 meV per atom above another structure of this formula, one built by analogy with a form of BaB₂S₄, in space group Cc.", "The gap in r²SCAN+rVV10 is typically 20 to 30% too narrow, by our tests."], "caution": "Some of these results are doubtful; see the notes after them.", "values": {"host_band_gap_eV": 2.54, "stable_charges": [1, 0], "further_charges_may_be_stable": true, "transition_levels": [{"charges": "+1/0", "above_valence_band_eV": null, "below_conduction_band_eV": null}], "formation_energy_with_fermi_level_at_valence_band_top_eV": {"+1": -0.18, "0": null}, "formation_energy_with_fermi_level_in_mid_gap_eV": 1.09, "growth_for_these_energies": {"favours_the_defect": "most", "chemical_potentials_from_elements_at_0_K_eV": {"La": -5.87, "Ba": -4.84}, "in_equilibrium_with": ["the phases into which the crystal would decompose, in its place", "solid BSe from our own calculations", "solid Ba₂B₄Se₁₃ from the Materials Project", "solid Ba₇B₄Se₁₃ from the Materials Project", "solid LaSe₂ from the Materials Project"]}}, "structure": {"cell": {"a": 5.542, "b": 11.079, "c": 11.089}, "sites": [["Ba", "4a", 0, 0, 0.25], ["B", "8l", 0.0002, 0.2517, 0], ["Se", "8k", 0.25, 0.25, 0.1393], ["Se", "8l", 0.2495, 0.8894, 0]], "relaxed_in": "r²SCAN+rVV10", "starting_structure": "a calculated one, made by putting other elements into a structure from the Materials Project or the Crystallography Open Database and relaxing it with the learned potential PET-OMat"}, "ground_state": {"method": "r²SCAN+rVV10", "program": "our DFT code", "energy_above_hull_meV_per_atom": 16, "magnetic_order": "none"}, "notes_on_the_results": {"notes": ["Aligned by the mean electrostatic potential, HSE06's valence-band top lies 0.30 eV below r²SCAN+rVV10's, and its conduction-band bottom 0.36 eV above r²SCAN+rVV10's, whose gap is 1.87 eV with the supercell's settings. Unless it is said below, a deep level stays put while those edges move, so its depth changes by that edge's shift.", "The level (+1/0) is shallow: no deeper state of its electron was found by a search that began in PBEsol, and a hydrogen-like model with a calculated band mass of 0.53 free-electron masses binds it by roughly 0.1 eV. It isn't clear whether one of its orbitals shifts with a band edge from r²SCAN to HSE06, which leaves its donor level (between 0.10 and 0.43 eV below the conduction-band bottom) unsettled.", "At a charge of +1, it has 8 Se at 3.19 to 3.21 Å and 4 B at 3.83 Å, where Ba had 8 Se at 3.33 Å and 4 B at 3.93 Å.", "These energies put the crystal 13 meV per atom above its competing phases of other formulas, which is within the functional's error, so it is taken as level with them, which narrows the chemical potentials' range or fixes them.", "Where La has a partly filled d or f shell, its levels are less sure, since r²SCAN misplaces such a shell. At a charge of −1 the extra electrons spread widely from each of the search's usual starting structures that settled in PBEsol, whose conduction band lies too low. So four distorted starting structures were relaxed again at a k-point where that band lies 0.54 eV higher. None gave a settled structure with those electrons localised in the gap. A DX centre isn't ruled out.", "These numbers aren't settled, and are only for information. With the Fermi level at the valence-band top, the formation energy came out at 2.26 eV at a charge of 0. Counted from the valence-band top, the runs put the level (+1/0) at 2.44 eV.", "With the Fermi level at the valence-band top, the formation energy is 5.22 eV at a charge of −1. By these runs that charge is never stable, and in a larger cell the defect may not keep it.", "With the Fermi level less than 0.18 eV above the valence-band top its energy is below zero, so it would form until it had pushed the Fermi level back.", "Only the nearest neighbours are listed, so longer bonds may be left out. HSE06 often makes so wide a gap too narrow, by a few tenths of an eV or, in the widest, by over 2 eV, so levels may lie further from one edge or both than is given, and one just inside the true gap may be missed. The edges' error also passes into the formation energies of charged states, and of those with a shallow or localised carrier."], "on_the_method": {"known_error": "Twenty donors' levels were 0.15 eV from measured ones on average, but the seven deeper than 0.1 eV were 0.4 off and the worst 1.4; formation energies were 0.5 eV off for Schottky and Frenkel pairs, nearly all in halides, and a like calculation of neutral oxygen vacancies was 0.8 eV off."}}, "run_times": {"this_property": ["Our DFT code, r²SCAN single point, 2 runs (14 atoms): 9 s (24 k-points) and 20 s (144 k-points) on 4 vCPUs (AMD EPYC).", "Our DFT code, r²SCAN single point with band energies (14 atoms, 24 k-points, bands at 56 k-points): 12 s on 16 vCPUs (AMD EPYC).", "Our DFT code, r²SCAN single point with band energies, 2 runs (14 atoms): 12 s (81 k-points, bands at 4 k-points) and 13 s (24 k-points, bands at 8 k-points) on 4 vCPUs.", "Our DFT code, HSE06 single point with band energies (14 atoms, 24 k-points, bands at 1 k-point): 96 s on 16 vCPUs (Intel Xeon).", "Our DFT code, r²SCAN DFPT Γ-point phonons, permittivity and Born charges with their ground state (14 atoms, 48 k-points, further k-points of its own for the field's response): 2.6 min on 16 vCPUs (Intel Xeon).", "pydefect, finite-size charge corrections, 14 runs: 2 to 3 s each on 4 vCPUs, summing to 33 s.", "Its runs, timed or not, include those on the perfect crystal, and any on an element, but not those behind its hull of competing phases."]}}